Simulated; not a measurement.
{"formula": "BaGeO2(OH)2", "space_group": "Cc", "property": "spin–orbit splittings at the band edges", "method": {"name": "r²SCAN with spin–orbit coupling", "program": "dft", "known_error": "In our tests on 11 semiconductors with no atom heavier than tellurium, r²SCAN's split-off energies were typically 5% under the measured ones (in Carrier and Wei, arXiv:cond-mat/0403409), while its gaps are usually too narrow, and its spin splittings have had only one test against measurement (Sakano et al., arXiv:1205.3005)."}, "notes": ["The bands, and so the gap, were made self-consistent with spin–orbit coupling, with no atom moved.", "Coordinates of k are in the reciprocal axes of the conventional cell.", "The remaining notes are on the crystal's structure and ground state.", "The gap in r²SCAN is typically 20 to 30% too narrow, by our tests."], "values": {"r²SCAN_gap_without_the_coupling_eV": 4.72, "r²SCAN_gap_with_the_coupling_eV": 4.71, "valence_top_at": "near k = (0.47, 0.27, −0.43)", "conduction_bottom_at": "Γ", "valence_spin_splitting_meV": 8, "valence_spin_splitting_coefficient_α_eV_Å": "under 0.05", "conduction_spin_splitting_meV": 0, "conduction_spin_splitting_coefficient_α_eV_Å": "under 0.05"}, "structure": {"cell": {"a": 7.067, "b": 10.853, "c": 6.463, "beta": 122.58}, "sites": [["Ba", "4a", 0, 0.1346, 0], ["Ge", "4a", 0.0024, 0.3675, 0.5031], ["O", "4a", 0.0361, 0.3323, 0.2638], ["O", "4a", 0.273, 0.4151, 0.758], ["O", "4a", 0.3229, 0.0001, 0.4256], ["O", "4a", 0.3892, 0.2478, 0.0896], ["H", "4a", 0.3213, 0.3504, 0.8921], ["H", "4a", 0.4058, 0.0647, 0.559]], "relaxed_in": "r²SCAN", "starting_structure": "a guess, made by putting other elements into another crystal's structure, and relaxing or resizing it with learned potentials"}, "ground_state": {"method": "r²SCAN", "program": "dft", "energy_above_hull_meV_per_atom": 0, "magnetic_order": "none"}, "notes_on_the_results": {"notes": ["Without the coupling, neither edge is a threefold level that lies clear of the other bands, so no split-off energy is given.", "Spins at the valence edge: the band's two branches lie 8.0 meV apart. The edge lies 0.149 Å⁻¹ from the zone-boundary point k = (0.5, 0.5, −0.5), where time reversal makes them meet, and under 1 meV higher than the band there. Near that point they have no splitting that is linear in k, or one with a coefficient under 0.05 eV Å. The fit gives about 0.046, which is too small to be resolved here.", "Spins at the conduction edge: the band's two branches lie within 1 meV of each other. Near Γ they have no splitting that is linear in k, or one with a coefficient under 0.05 eV Å."]}, "run_times": {"this_property": ["r²SCAN+SOC single point with band energies (16 atoms, 45 k-points, with a search for the band edges over many further k-points): 24 s on 16 vCPUs (AMD EPYC)."]}}